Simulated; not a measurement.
{"step": "Al(CH3)3* → Al(CH3)2* + CH3*", "covered_by": "Me-amd*, 5 in the cell, or 3.0 a nm²", "abbreviations": {"Me-amd": "N,N'-dimethylacetamidinate, C4H9N2"}, "face": "NiAl(110)", "about": "Part of a network of reactions for the thermal atomic layer deposition of NiAl on itself. The slab was cut from the crystal at rev-vdW-DF2's lattice (a = 2.881 Å), and is 6.2 Å thick, with its lowest 50% of atoms held and Al and Ni outermost. In rev-vdW-DF2 it had the lowest surface energy of 8 endings of 5 low-index faces that aren't polar, each in its smallest cell, at chemical potentials midway between those of the film's equilibria with its two neighbouring solids. In rev-vdW-DF2's tests of this slab with Cl, CO and an adatom, a finer k-mesh than the energies' moved an energy of adsorption by up to 0.02 eV (1.2%), a wider cell (where the site was the same) by 0.01 eV (1.1%), and more held layers by 0.04 eV (2.9%), where the percentages are of those energies' mean size.", "method": "Plane-wave PAW DFT in our DFT code. rev-vdW-DF2 made the structures and vibrations, from starts that learned potentials proposed, and r²SCAN+rVV10, optB88-vdW and RPBE are single points on those structures. optB88-vdW is close kin to rev-vdW-DF2, so their agreement shows little. RPBE has no dispersion, so it binds large fragments too weakly, to the slab and to each other. A star marks what is adsorbed. Energies are electronic, with no zero-point energy unless they say so. PET-MAD ran with D3 dispersion. The slab is Al56Ni56, with its lowest 56 atoms held, in a cell of 1.64 nm² by 25 Å, with a dipole correction. Its k-mesh is 2×2 shifted for structures and 3×3 for energies, which are extrapolated from a Gaussian smearing of 0.2 eV. Each energy had a search for lower electronic states. rev-vdW-DF2's also tested for a magnet, and the other methods have spin only where it found one. In a bond or a structure the slab's atoms are marked (s) and the layer's (l), and z is from the slab's highest atom under the layer alone. Atoms count as bonded within 1.22 times the sum of their covalent radii plus 0.1 Å, and hollows of different stacking aren't told apart. Wavenumbers are with the slab held still, so by the reduced mass the stretch of a bond to one of its atoms is too low, by up to about half where that atom is much the lighter. The layer is held still too, so the stretch of a heavy atom's bond to one of its light atoms can be several times too low. The layer's copies are spectators, and whatever the equation names is added to them. Every structure has that same count, which stay whole on the slab but are arranged anew, and its energy is taken against the layer alone, as its own search arranged it, which needn't be the lowest way. What is added can squeeze the spectators into the rest of a small cell, which can cost more than on a wide face at this coverage. Only a metal atom that is added, bare or in a complex, may bond to spectators, and not if one of its ligands is their like. Any other bond to one counts as another species, and so as another step. Whether such a layer would form, or last at a process's temperature, isn't tested here. Each reactant and product is at its lowest found, in a cell of its own with the whole layer. But Al(CH3)3* was sought by landing the free molecule, so a lower form may lie behind a barrier. A path may pass through such a form, and the values still count from the given one.", "the_layer_alone_in_rev-vdW-DF2": {"copies_by_their_bonds": {"N to 1 Al (×2)": 3, "N to 1 Al; N to 1 Ni": 2}}, "search": "The learned potential PET-MAD began 18 scans and 40 guesses with the bonds half made, tried tops in 64 further arrangements of the spectators, and refined the lowest. DFT tried 2 of its lowest paths, and a lower one may exist. Moves between sites, of the spectators too, are taken to be faster than the step.", "known_errors": ["Against 15 barriers of small molecules on Ru, Rh, Ir and NiAl, derived from measurements (three are those of functionals that match molecular beams, one of them RPBE), the mean absolute error was 0.41 eV (46% of the mean size) in rev-vdW-DF2, 0.50 (55%) in r²SCAN+rVV10, 0.35 (39%) in optB88-vdW and 0.16 (18%) in RPBE. On average rev-vdW-DF2 put the 7 from the gas 0.56 eV (77%) too low, the 5 splittings on the surface 0.29 eV (31%) too low and the 3 recombinations 0.28 eV (22%) too high. In rev-vdW-DF2, 29 differences between them of over 0.2 eV (0.87 on average) were 58% off, and 86% had the right sign. So rev-vdW-DF2 missed our pass mark (0.2 eV and 25%, with differences under 50% off and 85% right in sign). RPBE met it. Trends between faces are barely tested. No measured case had a halogen, a precursor or a large ligand, or was on Mo or a silicide.", "In all 26 whole reactions that were checked against tabulated enthalpies (of metal halides, carbonyls and RuO₄), all four methods put the way from the gaseous precursor to the film too far uphill, by a mean 1.6 to 1.9 eV a molecule (47% to 57% of the mean size). Their spread doesn't show this error, and how it's shared among the steps is unknown.", "That check is of clean faces. Among spectators only two values were checked, water's binding among O on Ru and CO's barrier to burning among O on Rh (with 0.44 of a layer, against the measured 0.5), and the mean absolute error was 0.18 eV (20% of the mean size) in rev-vdW-DF2, 0.33 (37%) in r²SCAN+rVV10, 0.18 (21%) in optB88-vdW and 0.27 (30%) in RPBE. These are too few for a pass.", "A lower arrangement may exist. A fragment that is no step's reactant has seldom had such a start.", "Of 161 random states and tops on covered faces, a search twice as long from another seed found one lower by over 0.1 eV for 29 (18%), by 1.12 eV at most, and only a higher one for 25. It found one for 1 of the 2 that had none.", "In 14 random cases with no spin in the narrower cells, VASP's r²SCAN+rVV10 gave the saddles' heights over their two ends within 0.008 eV of this program's on average (1.0% of their mean size), and 0.04 eV at worst."], "outcome": "The top is a saddle that was converged on DFT's forces, with a negative curvature along its mode. DFT relaxations from its two sides gave the structures before and after it. Those could stop at 0.05 eV/Å, so either may be a shelf and no true minimum.", "top_above_the_reactants_eV": {"covered": {"rev-vdW-DF2": 1.1, "r²SCAN+rVV10": 0.76, "optB88-vdW": 1.33, "RPBE": 3.22, "range": "2.46 eV, 154% of their mean size (0.57 eV without RPBE)"}, "clean": {"rev-vdW-DF2": 0.13, "r²SCAN+rVV10": 0.06, "optB88-vdW": 0.21, "RPBE": 0.19}}, "top_above_the_free_molecule_eV": {"covered": {"rev-vdW-DF2": 0.66, "r²SCAN+rVV10": 0.25, "optB88-vdW": 0.72, "RPBE": 3.54, "range": "3.29 eV, 255% of their mean size (0.47 eV without RPBE)", "signs": "agree"}, "clean": {"rev-vdW-DF2": -0.78, "r²SCAN+rVV10": -1.02, "optB88-vdW": -0.73, "RPBE": 0.24}}, "top_above_the_products_eV": {"covered": {"rev-vdW-DF2": 1.17, "r²SCAN+rVV10": 1.23, "optB88-vdW": 1.21, "RPBE": 1.15, "range": "0.08 eV, 7% of their mean size (0.06 eV without RPBE)"}, "clean": {"rev-vdW-DF2": 0.24, "r²SCAN+rVV10": 0.33, "optB88-vdW": 0.2, "RPBE": 0.27}}, "reaction_energy_eV": {"covered": {"rev-vdW-DF2": -0.07, "r²SCAN+rVV10": -0.47, "optB88-vdW": 0.12, "RPBE": 2.07, "range": "2.54 eV, 372% of their mean size (0.59 eV without RPBE)", "signs": "differ"}, "clean": {"rev-vdW-DF2": -0.11, "r²SCAN+rVV10": -0.26, "optB88-vdW": 0.0, "RPBE": -0.08}}, "rise_of_the_top_from_the_clean_face_eV": {"rev-vdW-DF2": 1.45, "r²SCAN+rVV10": 1.27, "optB88-vdW": 1.45, "RPBE": 3.3, "range": "2.03 eV, 109% of their mean size (0.18 eV without RPBE)", "signs": "agree"}, "rates": {"about": "By transition-state theory, at kT/h over the highest in free energy of the top and the two sides, with no tunnelling, diffusion or count of equivalent paths. Where two fragments meet, a constant is per site, and is to be multiplied by both coverages. The adsorbate's atoms vibrate harmonically on a rigid slab, with imaginary modes and those under 50 cm⁻¹ raised to that, which understates the entropy of what is loosely bound. They leave out the layer's own vibrations and the entropy of its arrangements.", "°C": [200, 300, 400], "forward": {"rev-vdW-DF2_zero_point_change_to_the_top_eV": 0.07, "rev-vdW-DF2_prefactor_over_the_top_at_300_°C_per_s": "1.6e+09", "log10_rate_constant_per_s": {"rev-vdW-DF2": [-3.1, -1.1, 0.4], "r²SCAN+rVV10": [0.5, 1.9, 2.9], "optB88-vdW": [-5.5, -3.0, -1.3], "RPBE": [-25.7, -19.7, -15.5], "range": [26.2, 21.6, 18.4], "range_without_RPBE": [6.0, 4.9, 4.2]}}, "backward": {"rev-vdW-DF2_zero_point_change_to_the_top_eV": 0.03, "rev-vdW-DF2_prefactor_over_the_top_at_300_°C_per_s": "5.4e+12", "log10_rate_constant_per_s": {"rev-vdW-DF2": [-0.1, 2.2, 3.8], "r²SCAN+rVV10": [-0.7, 1.6, 3.3], "optB88-vdW": [-0.5, 1.9, 3.5], "RPBE": [0.2, 2.4, 3.9], "range": [0.9, 0.8, 0.6], "range_without_RPBE": [0.6, 0.6, 0.5]}}, "from_the_gas": {"about": "Of an ideal gas that is trapped at every collision, and then either leaves or takes this step, on 15 sites a nm². It assumes a free way to where the path begins, which may be a ready hole in the layer, so the real chance may be orders of magnitude lower.", "collisions_per_site_and_s_at_10_Pa": [9500.0, 8600.0, 8000.0], "log10_chance_per_collision_if_the_way_in_is_free": {"rev-vdW-DF2": [-15.6, -14.1, -13.1], "r²SCAN+rVV10": [-11.1, -10.5, -10.0], "optB88-vdW": [-16.2, -14.6, -13.5], "RPBE": [-46.2, -39.4, -34.6], "range": [35.1, 28.9, 24.6], "range_without_RPBE": [5.1, 4.1, 3.5]}}}, "in_rev-vdW-DF2": {"apart": {"Al(CH3)3*": "it lies clear of the slab", "Al(CH3)2*": "Al to 1 Al and 1 Ni; Al to a spectator's N", "CH3*": "C to 1 Al and 2 Ni"}, "along_the_path": {"before": {"eV_against_the_top_on_the_structures_mesh": -0.02, "parting_Al1–C2_Å": 2.25, "bonded": "Al to 1 Al and 2 Ni; C to 1 Ni"}, "top": {"eV_against_the_top_on_the_structures_mesh": 0.0, "parting_Al1–C2_Å": 2.59, "bonded": "Al to 1 Al and 1 Ni; C to 1 Ni"}, "after": {"eV_against_the_top_on_the_structures_mesh": -0.33, "parting_Al1–C2_Å": 3.85, "bonded": "Al to 1 Al and 1 Ni; C to 1 Al and 2 Ni; Al to a spectator's N"}}, "at_the_top": {"bonds_to_the_slab_Å": {"Al1–Ni(s)": [2.41], "Al1–Al(s)": [2.82], "C2–Ni(s)": [2.05]}, "own_bonds_Å": {"Al1–C6": 2.03, "Al1–C10": 2.0}, "bader_charge_e": 0.09, "bader_charges_e": {"Al1": 1.99, "C2": -0.33, "C6": -0.65, "C10": -0.65}, "work_function_eV": {"the_layer_alone": 2.57, "with_it": 2.82}, "wavenumbers_cm-1": "39 109 124 140 162 179 227 250 271 299 335 383 438 530 565 592 599 619 656 663 729 1134 1146 1157 1392 1400 1410 1420 1427 1444 2808 2906 2908 2963 2982 3012 3032 3102 3104", "to_the_nearest_spectators_Å": ["H11–H(l) 1.90", "H3–H(l) 1.94", "H5–H(l) 2.09"], "structure_Å": "Al1 0.00 0.00 1.84; C2 -1.99 -1.66 1.71; H3 -2.60 -2.55 1.89; H4 -1.14 -1.78 2.42; H5 -2.57 -0.80 2.05; C6 -1.37 1.09 2.86; H7 -2.19 1.59 2.33; H8 -0.83 1.85 3.45; H9 -1.81 0.40 3.60; C10 1.18 -0.40 3.40; H11 2.13 -0.91 3.22; H12 1.40 0.59 3.84; H13 0.61 -0.96 4.17; Al(s) -1.43 0.87 -0.43; Ni(s) 0.90 -0.07 -0.40; Ni(s) -1.43 -1.64 -0.26; H(l) 2.36 -2.79 3.34; H(l) -4.34 -3.40 1.86; H(l) -4.56 -0.93 2.69"}}, "notes": ["Al(CH3)3* is bound differently on the clean face (Al to 2 Al and 2 Ni; C to 1 Al), so the two faces' values are of unlike states.", "Some of the clean face's values are from a cell of another width.", "In RPBE the reactant lies above the free molecule at this structure, so barriers and rates from that state mean little there."], "doubts": ["Some of these results are doubtful; see the notes after them."], "notes_on_the_results": {"doubts": ["On a rigid slab the saddle has no imaginary mode, so its lowest one is left out of the rates."]}, "run_times": ["a search for a fragment's layers with the learned potential PET-MAD (232 atoms): 5,653 s on 16 vCPUs (AMD EPYC).", "anneals by molecular dynamics, and relaxations with a learned potential, and not DFT (187 atoms): 115 s on one shared H100.", "relaxations with a learned potential, and not DFT (187 atoms): 2 s on one shared H100.", "rev-vdW-DF2 relaxation of a slab in our DFT code, 4 runs (187 atoms): 603 to 899 s each on 16 vCPUs (AMD EPYC).", "rev-vdW-DF2 single point on a slab in our DFT code, with a search for lower electronic states, 3 runs (187 to 200 atoms): 85 to 710 s each on 16 vCPUs (AMD EPYC, Intel Xeon).", "a search for a fragment's poses with the learned potential PET-MAD (125 atoms): 1,481 s on 16 vCPUs (Intel Xeon).", "a search for a step's saddles with the learned potential PET-MAD, 2 runs (125 to 200 atoms): 1,194 to 2,861 s each on 16 vCPUs (AMD EPYC, Intel Xeon).", "a search for a fragment's poses among spectators with the learned potential PET-MAD (200 atoms): 2,816 s on 16 vCPUs (Intel Xeon).", "rev-vdW-DF2 search for a saddle and its ends in our DFT code, with the learned potential PET-MAD choosing the steps (200 atoms): 13,475 s on 16 vCPUs (Intel Xeon).", "r²SCAN+rVV10 single point on a slab in our DFT code, with a search for lower electronic states, 2 runs (187 to 200 atoms): 254 to 417 s each on 16 vCPUs (AMD EPYC).", "optB88-vdW single point on a slab in our DFT code, with a search for lower electronic states, 2 runs (187 to 200 atoms): 108 to 161 s each on 16 vCPUs (AMD EPYC, Intel Xeon).", "RPBE single point on a slab in our DFT code, with a search for lower electronic states, 2 runs (187 to 200 atoms): 63 to 101 s each on 16 vCPUs (AMD EPYC).", "rev-vdW-DF2 force constants of an adsorbate by finite differences in our DFT code, 3 runs (200 atoms): 659 to 1,144 s each on 16 vCPUs (AMD EPYC, Intel Xeon)."]}